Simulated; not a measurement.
{"formula": "NiRe2O8", "space_group": "C2/m", "property": "relaxed structure and formation energy", "method": {"name": "r²SCAN+U+rVV10 (U = 2.4 eV on Ni)", "program": "our DFT code", "known_error": "On oxides and halides with a U in our tests, it missed measured formation enthalpies by 0.03 eV per atom and volumes by 2% on average. Its competing phases and elements may have used any of our builds. Put on one zero, their energies agreed within 0.13 meV per atom in nine of ten, but about one magnetic run in fifty ended in another state."}, "notes": ["A learned potential took the relaxation's first steps, and DFT finished it. No distortion of lower symmetry was looked for, except any that an order of spins or orbitals brings, so the crystal may be unstable against one.", "The values with spin–orbit coupling rest on a further run, with no atom moved and the spins started along c. All the others leave it out. In our tests on six compounds, our DFT code and VASP differed by 0.01 eV per atom on average in the coupling's effect on the formation energy.", "The hull is built from a list of measured and predicted phases of these elements, in the same method. Most of those were relaxed by a learned potential and then loosely by DFT, which in a few left the potential's cell as it was.", "The energies of the metals with a U, and of O₂, F₂ and Cl₂, each have a shift that is fitted to measured formation enthalpies.", "A label such as O1 counts that element's sites, in the structure's order.", "The formation energy is relative to Ni's fitted energy, hcp Re and O₂'s fitted energy.", "In our tests on oxides of divalent Mn or Ni, the gap in r²SCAN with a U was mostly too narrow, by up to 1.8 eV.", "r²SCAN+U+rVV10 can choose the wrong magnetic order, or give one to a crystal that really has none."], "caution": "Some of these results are doubtful; see the notes after them.", "structure": {"cell": {"a": 9.624, "b": 5.747, "c": 5.658, "beta": 91.65}, "sites": [["Ni", "2a", 0, 0, 0], ["Re", "4i", 0.3277, 0, 0.294], ["O", "4i", 0.1483, 0, 0.2579], ["O", "4i", 0.3623, 0, 0.5924], ["O", "8j", 0.1069, 0.2506, 0.8335]], "relaxed_in": "r²SCAN+U+rVV10 (U = 2.4 eV on Ni)", "before_relaxation": {"source": "a calculated one from the Materials Project", "space_group": "P-3", "cell": {"a": 5.752, "c": 6.646}, "sites": [["Ni", "1a", 0, 0, 0], ["Re", "2d", "1/3", "2/3", 0.2662], ["O", "2d", "1/3", "2/3", 0.5272], ["O", "6g", 0.1488, 0.3348, 0.1786]]}}, "values": {"formation_energy_eV_per_atom": -1.703, "energy_above_hull_meV_per_atom": 0, "band_gap_eV": 3.78, "gap_is_direct": false, "least_direct_gap_eV": 3.95, "density_g_per_cm3": 5.94, "volume_Å3_per_atom": 14.22, "magnetic_order": "ferromagnetic", "kind_of_order_is_decided_in_this_method": false, "net_moment_μB_per_formula_unit": 2.0, "formation_energy_with_spin_orbit_eV_per_atom": -1.69, "band_gap_with_spin_orbit_eV": 3.76, "dimensions_of_bonding": 2, "is_polar": false, "nearest_neighbours_Å": {"Re–O": 1.71, "Ni–O": 2.01}, "neighbours": {"Ni": "6 O (2 at 2.01 and 4 at 2.02 Å) [NiO₆ octahedron]", "Re": "4 O (1 at 1.71 and 3 at 1.73 Å) [ReO₄ tetrahedron]", "O1": "1 Re at 1.73 Å and 1 Ni at 2.01 Å (Re–O–Ni 140°)", "O2": "1 Re at 1.71 Å", "O3": "1 Re at 1.73 Å and 1 Ni at 2.02 Å (Re–O–Ni 169°)"}, "shortest_distances_of_other_pairs_Å": {"Ni–Re": 3.52, "Re–Re": 4.0}, "lowest_mixture_of_other_formulas": [{"formula": "Re2O7", "space_group": "P2_12_12_1", "share_of_atoms": 0.818, "formation_energy_eV_per_atom": -1.688, "structure_is_from": "the Materials Project"}, {"formula": "NiO", "space_group": "Fm-3m", "share_of_atoms": 0.182, "formation_energy_eV_per_atom": -1.23, "structure_is_from": "the Materials Project"}], "energy_above_that_mixture_meV_per_atom": -98}, "notes_on_the_results": {"notes": ["The crystal's relaxation began in space group P-3 with 11 atoms in the primitive cell, and didn't keep that symmetry.", "Through its 6 O, Ni shares corners with 6 Re. Through its 4 O, Re shares corners with 3 Ni.", "The strongest bonds, judged by their lengths, form layers, and the shortest contact between those is O–O at 2.88 Å.", "Another structure of this formula, one from the Materials Project in space group P-3m1, lies 3 meV per atom above the crystal, which counts as a tie, and its volume is about 6% larger.", "The magnetic order is undecided, since an order that lay near or below parallel spins in rougher runs has no final run on this structure.", "Occupations of the d shells' natural orbitals, out of 1 for each spin, with U = 2.4 eV on Ni: Ni, majority 0.99 × 4, 0.98 and minority 0.99 × 3, 0.12 × 2.", "The band gap is indirect, from the zone-boundary point k = (1, 0, −0.5) to Γ. Both edges of the gap belong to the minority spin. The least direct gap within one spin lies at a point near k = (0.84, 0, 0.28). Here k is in the reciprocal axes of the conventional cell."]}, "run_times": {"relaxation_and_ground_state": ["Our DFT code, r²SCAN+U+rVV10 single point, 2 runs (11 atoms, 4×4×4 k-mesh, spin-polarised): 8 s (light settings) and 10 s on 4 vCPUs (AMD EPYC).", "Our DFT code, r²SCAN+U+rVV10 single point, 17 runs (spin-polarised): from 4 s (11 atoms, 180 k-points, light settings) to 41 s (44 atoms, 72 k-points, light settings) on 16 vCPUs, summing to 3.9 min.", "Our DFT code, r²SCAN+U+rVV10 relaxation, 17 runs (spin-polarised): from 6 s (11 atoms, 4×4×4 k-mesh, 2 steps) to 1.8 min (44 atoms, 96 k-points, 2 steps) on 16 vCPUs (AMD EPYC), summing to 8.3 min.", "Our DFT code, r²SCAN+U+rVV10 single point (11 atoms, 4×4×4 k-mesh, light settings): 6 s on 4 vCPUs (AMD EPYC).", "Our DFT code, r²SCAN+U+rVV10 single point with band energies, 3 runs (11 atoms, spin-polarised): from 10 s (48 k-points, bands at 17 k-points) to 23 s (280 k-points, bands at 204 k-points) on 16 vCPUs (AMD EPYC), summing to 45 s.", "Our DFT code, r²SCAN+U+rVV10+SOC single point with band energies (11 atoms, 48 k-points, bands at 17 k-points): 48 s on 16 vCPUs (AMD EPYC).", "Together these used 3.7 vCPU-hours."]}}